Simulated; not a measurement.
{"formula": "SrIrO3", "space_group": "Cmcm", "property": "magnetic ground state among collinear orders", "method": {"name": "r²SCAN", "program": "dft", "known_error": "On oxides and halides that come out as metals without a U in our tests, it told rightly whether a magnet has a net moment or is an antiferromagnet in 25 of 44, and gave moments to 32 of 38 that have no magnetic order. Its competing phases and elements may have used one too. Put on one zero, their energies agreed within 0.13 meV per atom in nine of ten, but about one magnetic run in fifty ended in another state."}, "notes": ["The moments are spins alone, and a site's is that within a sphere whose radius is about 0.4 of its atom's shortest bond. That holds only a third to three quarters of a 4d or 5d ion's spin.", "A label such as O1 counts that element's sites, in the structure's order.", "The values with spin–orbit coupling rest on a further run, with no atom moved and the spins started along c. All the others leave it out.", "Without a U, r²SCAN can turn an insulating oxide or halide with moments into a metal.", "The magnetic orders were compared without spin–orbit coupling, which is strong on Ir, and can change which is lowest.", "r²SCAN can give a metal moments that are too large, or that the real one lacks, and can choose the wrong order."], "caution": "Some of these results are doubtful; see the notes after them.", "values": {"magnetic_order": "antiferromagnetic", "kind_of_order_is_decided_in_this_method": true, "net_moment_μB_per_formula_unit": 0.0, "site_moments_μB": {"Ir": [0.4, -0.4], "O1": [0.17, -0.17, 0.0], "O2": [0.08, -0.08]}, "with_spin_orbit": {"sizes_of_spin_moments_μB": {"Ir": 0.31, "O": {"from": 0.0, "to": 0.12}}}, "without_it_on_the_same_k_points": {"sizes_of_spin_moments_μB": {"Ir": 0.4, "O": {"from": 0.0, "to": 0.17}}}, "list_of_orders": [{"order": "the ground state's order (spins opposed in none of the Ir–Ir pairs at 3.23 Å, half at 3.74 Å and none at 5.33 Å)", "energy_meV_per_magnetic_atom": -5.8}, {"order": "spins opposed in none of the Ir–Ir pairs at 3.23 Å, half at 3.74 Å and all at 5.33 Å", "energy_meV_per_magnetic_atom": -5.4}, {"order": "parallel spins", "energy_meV_per_magnetic_atom": 0}, {"order": "spins opposed in none of the Ir–Ir pairs at 3.23 Å, none at 3.74 Å and all at 5.33 Å", "energy_meV_per_magnetic_atom": 1.0}, {"order": "spins opposed in none of the Ir–Ir pairs at 3.23 Å, all at 3.74 Å and none at 5.33 Å", "energy_meV_per_magnetic_atom": 10.8}]}, "structure": {"cell": {"a": 3.231, "b": 10.178, "c": 7.474}, "sites": [["Sr", "4c", 0, 0.2482, 0.25], ["Ir", "4a", 0, 0, 0], ["O", "4c", 0, 0.934, 0.25], ["O", "8f", 0, 0.3805, 0.5453]], "relaxed_in": "r²SCAN", "starting_structure": "a calculated one from the Open Quantum Materials Database"}, "ground_state": {"method": "r²SCAN", "program": "dft", "energy_above_hull_meV_per_atom": 0}, "notes_on_the_results": {"notes": ["By their coarse meshes of k-points, the list's energies can be several meV off.", "Spins are parallel out to 3.23 Å, and opposed in half of the Ir–Ir pairs at 3.74 Å and in half at 4.94 Å. The spins form (001) layers 3.7 Å apart, two up and two down. The pairs that O bridges at over 140° are Ir–O–Ir at 3.74 Å (140°), half opposed.", "This is the lowest state found from 11 collinear starts. The list's distances and energies, per Ir, are from rougher runs with fewer k-points, on the structure relaxed from parallel spins. With the two compared states relaxed and with the full k-points, this state lies 6.8 meV per Ir below parallel spins. The list leaves out further states, from +11.0 up.", "Spin–orbit coupling takes the ground state's density of states at the Fermi level from 0.27 to 0.38 per eV per atom."]}}